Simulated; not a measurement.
{"formula": "Y4N2S3", "space_group": "Pnnm", "property": "electric field gradients and quadrupole couplings", "method": {"name": "r²SCAN", "program": "dft", "known_error": "In our tests on 74 crystals, 83 quadrupole couplings of various elements lay typically 10% from the measured ones, and within 25% four times in five, though small ones can be far off."}, "notes": ["The gradients are for atoms at rest. Vzz is the tensor's principal value of largest size. A coupling is the size of eQVzz/h, for the isotope's tabulated quadrupole moment Q (Stone, IAEA, INDC(NDS)-0833, 2021). A site's number counts its element's sites in the structure's order.", "The remaining notes are on the crystal's structure and ground state.", "The gap in r²SCAN is typically 20 to 30% too narrow, by our tests."], "caution": "Some of these results are doubtful; see the notes after them.", "structure": {"cell": {"a": 6.567, "b": 14.654, "c": 3.807}, "sites": [["Y", "4g", 0.213, 0.4366, 0], ["Y", "4g", 0.2849, 0.1552, 0], ["N", "4g", 0.1231, 0.5835, 0], ["S", "2a", 0, 0, 0], ["S", "4g", 0.2974, 0.7972, 0]], "relaxed_in": "r²SCAN", "starting_structure": "a calculated one from the Materials Project"}, "values": {"sites": {"Y1": {"Vzz_1e21_V_per_m2": 10.0, "asymmetry": 0.64}, "Y2": {"Vzz_1e21_V_per_m2": -14.1, "asymmetry": 0.89}, "N": {"Vzz_1e21_V_per_m2": 1.16, "asymmetry": 0.38, "Vzz_axis": "along c", "isotope": "14N", "quadrupole_coupling_size_MHz": 0.573, "highest_NQR_line_MHz": 0.485}, "S1": {"Vzz_1e21_V_per_m2": 2.73, "asymmetry": 0.79, "isotope": "33S", "quadrupole_coupling_size_MHz": 4.59, "highest_NQR_line_MHz": 2.52}, "S2": {"Vzz_1e21_V_per_m2": -1.44, "asymmetry": 0.73, "isotope": "33S", "quadrupole_coupling_size_MHz": 2.42, "highest_NQR_line_MHz": 1.31}}}, "ground_state": {"method": "r²SCAN", "program": "dft", "energy_above_hull_meV_per_atom": 42, "magnetic_order": "none"}, "notes_on_the_results": {"notes": ["By Löwdin's projections, N's p orbital along the axis of Vzz holds 1.40 electrons, and the two across it 1.42 each on average. These counts move charge from anions to cations, so they compare only between sites with like neighbours, and to about 0.03 electron. In our tests an imbalance of under 0.2 electron followed the gradient poorly.", "Where the asymmetry is near 1, Vzz's sign and axis say little.", "The remaining notes are on the crystal's structure and ground state.", "The crystal lies 42 meV per atom above another structure of this formula, one from the Materials Project in space group C2/m."]}, "run_times": {"this_property": ["r²SCAN single point with electric field gradients (18 atoms, 112 k-points): 21 s on 4 vCPUs (AMD EPYC).", "r²SCAN single point (18 atoms, 112 k-points): 30 s on 4 vCPUs (AMD EPYC).", "Together these used 3.4 vCPU-minutes."]}}